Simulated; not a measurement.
{"series": "Loss of a proton from Cr(III) with 1 × citrate, at a net charge of q", "what_changes": "the net charge q, by protons", "about": "These values are gathered from the members' own records, and the series may have further members that aren't given here. A pair of members is compared in the methods that have both. The methods disagree on it if two put it in opposite orders, each by more than any stated margin, and it's otherwise too close to tell if one is within that margin. Signs are counted likewise. A percentage is null where the mean size is within the margin. Agreement between methods doesn't show that they're right.", "quantities": [{"quantity": "pKa, with 12 outer waters", "methods_and_checks": ["Single points in def2-TZVPD and SMD water, with any CCSD(T) in a local approximation (DLPNO) and near its basis limit, on B3LYP-D4's structures and vibrations of the lowest forms that a learned potential proposed, at 25 °C. Any CCSD(T) has ωB97M-V's outer waters. All methods share their arrangements, which scatter by about 6 kJ/mol a solute, so small differences between members may be chance. Against 183 pKa values of complexes and oxoacids that were measured, or follow from measured constants, ωB97M-V's values with 12 outer waters were 1.6 powers of ten off on average (26% of their mean size), with a mean error of −0.3. The other methods' average misses were: PBE0-D3(BJ) 2.2, r²SCAN-D4 2.6, CCSD(T) 2.1 (on 81). Between like-charged cases that differ only in the ion or the ligand, the 1548 changes were off by 55% of their measured mean size, and 90% of the 1221 of a power of ten or more had the right sign. Within one oxidation state, the 563 changes were off by 80% of their measured mean size, and 85% of the 362 of a power of ten or more had the right sign. The check of ωB97M-V, whose marks were 2 powers of ten, 50% and 85%, was missed. "], "members": [{"member": "q = +1", "note": "[Cr(C₆H₆O₇)(H₂O)₄]⁺ ⇌ [Cr(C₆H₅O₇)(H₂O)₃] + H₂O + H⁺.", "ωB97M-V": 0.4, "PBE0-D3(BJ)": -1.9, "r²SCAN-D4": -1.4}, {"member": "q = 0", "note": "[Cr(C₆H₅O₇)(H₂O)₃] ⇌ [Cr(C₆H₅O₇)(OH)(H₂O)₂]⁻ + H⁺.", "ωB97M-V": 6.8, "PBE0-D3(BJ)": 6.8, "r²SCAN-D4": 5.8}], "agreement": {"margin": 0.5, "all methods": {"on_each_member's_sign": {"agree": 1, "disagree": 0, "too_close_to_tell": 1}, "on_each_pair's_order": {"agree": 1, "disagree": 0}}, "PBE0-D3(BJ) against ωB97M-V": {"on_each_member's_sign": {"agree": 1, "disagree": 0, "too_close_to_tell": 1}, "on_each_pair's_order": {"agree": 1, "disagree": 0}, "mean_difference": -1.15, "mean_absolute_difference_as_percent_of_the_mean_size": 31.9, "mean_absolute_difference_in_changes_between_members_as_percent_of_their_mean_size": 35.9}, "r²SCAN-D4 against ωB97M-V": {"on_each_member's_sign": {"agree": 1, "disagree": 0, "too_close_to_tell": 1}, "on_each_pair's_order": {"agree": 1, "disagree": 0}, "mean_difference": -1.4, "mean_absolute_difference_as_percent_of_the_mean_size": 38.9, "mean_absolute_difference_in_changes_between_members_as_percent_of_their_mean_size": 12.5}}}, {"quantity": "pKa, with no outer waters", "methods_and_checks": ["Single points in def2-TZVPD and SMD water, with any CCSD(T) in a local approximation (DLPNO) and near its basis limit, on B3LYP-D4's structures and vibrations of the lowest forms that a learned potential proposed, at 25 °C. Each species' form was chosen by ωB97M-V, allowing for outer waters, and so needn't be its lowest without them, or in another method. Against 184 pKa values of complexes and oxoacids that were measured, or follow from measured constants, ωB97M-V's values with no outer waters were 3.7 powers of ten off on average (61% of their mean size), with a mean error of −1.6. The other methods' average misses were: PBE0-D3(BJ) 3.7, r²SCAN-D4 3.6, LC-ωPBE-D3(BJ) 3.8, CCSD(T) 4.3 (on 98). Between like-charged cases that differ only in the ion or the ligand, the 1583 changes were off by 91% of their measured mean size, and 87% of the 1256 of a power of ten or more had the right sign. Within one oxidation state, the 564 changes were off by 118% of their measured mean size, and 85% of the 363 of a power of ten or more had the right sign. The check of ωB97M-V, whose marks were 2 powers of ten, 50% and 85%, was missed. "], "members": [{"member": "q = +1", "note": "[Cr(C₆H₆O₇)(H₂O)₄]⁺ ⇌ [Cr(C₆H₅O₇)(H₂O)₃] + H₂O + H⁺.", "ωB97M-V": -6.0, "PBE0-D3(BJ)": -4.4, "r²SCAN-D4": -5.2, "LC-ωPBE-D3(BJ)": -4.9}, {"member": "q = 0", "note": "[Cr(C₆H₅O₇)(H₂O)₃] ⇌ [Cr(C₆H₅O₇)(OH)(H₂O)₂]⁻ + H⁺.", "ωB97M-V": 4.4, "PBE0-D3(BJ)": 7.4, "r²SCAN-D4": 5.9, "LC-ωPBE-D3(BJ)": 7.4}], "agreement": {"margin": 0.5, "all methods": {"on_each_member's_sign": {"agree": 2, "disagree": 0}, "on_each_pair's_order": {"agree": 1, "disagree": 0}}, "PBE0-D3(BJ) against ωB97M-V": {"on_each_member's_sign": {"agree": 2, "disagree": 0}, "on_each_pair's_order": {"agree": 1, "disagree": 0}, "mean_difference": 2.3, "mean_absolute_difference_as_percent_of_the_mean_size": 44.2, "mean_absolute_difference_in_changes_between_members_as_percent_of_their_mean_size": 13.5}, "r²SCAN-D4 against ωB97M-V": {"on_each_member's_sign": {"agree": 2, "disagree": 0}, "on_each_pair's_order": {"agree": 1, "disagree": 0}, "mean_difference": 1.15, "mean_absolute_difference_as_percent_of_the_mean_size": 22.1, "mean_absolute_difference_in_changes_between_members_as_percent_of_their_mean_size": 6.7}, "LC-ωPBE-D3(BJ) against ωB97M-V": {"on_each_member's_sign": {"agree": 2, "disagree": 0}, "on_each_pair's_order": {"agree": 1, "disagree": 0}, "mean_difference": 2.05, "mean_absolute_difference_as_percent_of_the_mean_size": 39.4, "mean_absolute_difference_in_changes_between_members_as_percent_of_their_mean_size": 18.3}}}]}